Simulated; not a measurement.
{"formula": "EuHg3", "space_group": "P6_3/mmc", "property": "plasma frequency and Fermi velocity", "method": {"name": "r²SCAN", "program": "The DFT code and BoltzTraP2 26.3.1", "known_error": "In our tests on 28 metals, its plasma frequencies missed the measured ones by 13% in the median and were mostly too high, most of all in the magnets Fe and FeSn, at 1.7 and 2.6 times the measured."}, "notes": ["BoltzTraP2 interpolated the bands from 1425 irreducible k-points. The sums over the Fermi surface are at 300 K, without spin–orbit coupling. The plasma frequency is Drude's, unscreened. All electrons are taken to have one mean free path λ, which isn't calculated. Correlations that make electrons heavier are left out.", "These are the figures of the magnetic order that is given, and can change much with that order.", "The remaining notes are on the crystal's structure and ground state.", "r²SCAN puts Eu's filled 4f levels too high, which narrows the gap of a compound of divalent Eu or closes it, and its volume can be 5% too small.", "r²SCAN can choose the wrong magnetic order in a metal."], "structure": {"cell": {"a": 6.841, "c": 5.122}, "sites": [["Eu", "2c", "1/3", "2/3", 0.25], ["Hg", "6h", 0.8407, 0.6814, 0.25]], "relaxed_in": "r²SCAN", "starting_structure": "a calculated one from the Materials Project"}, "values": {"plasma_frequency_eV": 4.44, "rms_fermi_velocity_1e5_m_per_s": 5.81, "resistivity_times_mean_free_path_1e-16_ohm_m2": 15.3, "lowest_plasma_frequency_eV": 4.29, "highest_plasma_frequency_eV": 4.52, "resistivity_times_mean_free_path_along_best_axis_1e-16_ohm_m2": 15.0, "resistivity_times_mean_free_path_along_worst_axis_1e-16_ohm_m2": 15.9}, "ground_state": {"method": "r²SCAN", "program": "dft", "energy_above_hull_meV_per_atom": 0, "magnetic_order": "antiferromagnetic"}, "notes_on_the_results": {"notes": ["The plasma frequency is 4.52 eV in the ab plane and 4.29 along c, with a root mean square of 4.44. On their own k-mesh, these sums have 0.58 states per eV and atom at the Fermi level.", "The resistivity times λ is 15.0 × 10⁻¹⁶ Ω m² in the ab plane and 15.9 along c, with a harmonic mean of 15.3."]}, "run_times": {"this_property": ["r²SCAN single point with band energies, 10 runs (8 atoms, 640 k-points, spin-polarised): from 24 s (bands at 40 k-points) to 2.0 min (bands at 713 k-points) on 16 vCPUs (AMD EPYC), summing to 10 min.", "BoltzTraP2, band interpolation and Boltzmann transport, 5 runs (8 atoms, 18 bands): from 19 s (40 irreducible k-points) to 45 s (1,425 irreducible k-points) on 4 vCPUs (AMD EPYC), summing to 2.3 min.", "Together these used 2.8 vCPU-hours."]}}